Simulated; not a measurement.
{"formula": "Ba2WO5", "space_group": "Pnma", "property": "vacancy", "of": {"defect": "O vacancy", "site": ["O", "4a", 0, 0, 0], "charge": 0}, "method": {"name": "r²SCAN supercell, relaxed in a fixed cell", "program": "dft", "known_error": "In 25 pure metals the vacancy's energy was 0.3 eV from the measured one on average and up to 1.1 eV off, and O's in twelve oxides 0.8 eV and up to 1.9; no alloy or metallic compound was checked, and of magnetic compounds only two oxides, whose O vacancies were 0.3 and 0.9 eV too high."}, "notes": ["It is in a supercell of 128 atoms that repeats every 13.7 Å.", "In the compound the chemical potential of O is at most its element's, and wherever it is lower, the vacancy costs less by as much.", "Only the neutral defect was calculated, though in a crystal with a gap a charged one may cost less.", "An element's sites are numbered in the order in which the structure lists them.", "The values leave out spin–orbit coupling.", "The remaining notes are on the crystal's structure and ground state.", "In a wide-gap oxide of Ti, V, Nb, Ta, Mo or W, the gap in r²SCAN is typically 0 to 15% below the measured edge of absorption, by our tests."], "values": {"formation_energy_with_its_atom_put_in_its_element_eV": 5.61, "the_same_with_no_atom_moved_eV": 6.07, "element_as": "O₂ molecules", "change_of_net_moment_muB": 0.0}, "structure": {"cell": {"a": 7.422, "b": 5.736, "c": 11.533}, "sites": [["Ba", "4c", 0.0218, 0.25, 0.2144], ["Ba", "4c", 0.3229, 0.25, 0.9157], ["W", "4c", 0.322, 0.25, 0.5657], ["O", "4a", 0, 0, 0], ["O", "4c", 0.225, 0.25, 0.4092], ["O", "4c", 0.4734, 0.25, 0.6947], ["O", "8d", 0.1768, 0.0104, 0.6143]], "relaxed_in": "r²SCAN", "starting_structure": "a calculated one from the Materials Project"}, "ground_state": {"method": "r²SCAN", "program": "dft", "energy_above_hull_meV_per_atom": 0, "magnetic_order": "none"}, "notes_on_the_results": {"notes": ["Of the sites that DFT relaxed, the cheapest is O1.", "Relaxing moves the nearest atoms: 2 W by 0.04 Å outwards on average.", "The crystal's gap in r²SCAN is 3.25 eV, and the vacancy leaves 2.0 electrons in it, about 2.8 eV above the valence band.", "A learned potential (PET-OMat) gave DFT its first guesses. It also pushed the atoms around this vacancy to look for other minima, and the lowest that it reached in that way led DFT to the same energy as another starting structure. DFT also started from the undistorted crystal, and that gave the form that counts. Also relaxed: O3, 0.10 eV higher (its largest move is O's 0.38 Å and its highest filled level lies about 2.8 eV above the valence band); O1 from its first guess, 0.15 eV higher (its largest move is O's 0.43 Å and its highest filled level lies about 3.2 eV above the valence band); O2 from the undistorted crystal, 0.33 eV higher (its largest move is O's 0.19 Å and its highest filled level lies about 2.7 eV above the valence band); O4 from the undistorted crystal, 0.35 eV higher; O2 from its first guess, 0.69 eV higher."]}, "run_times": {"this_property": ["The learned potential PET-OMat, relaxations of a supercell with a vacancy (127 atoms, 4 defect positions): 4.2 min on 16 vCPUs (AMD EPYC).", "r²SCAN relaxation in a fixed cell, 16 runs (4 k-points): from 45 s (128 atoms, 5 steps) to 3.5 min (127 atoms, spin-polarised, 11 steps) on 16 vCPUs, summing to 25 min.", "r²SCAN single point, 39 runs (127 atoms): from 28 s (4 k-points) to 3.5 min (2×2×2 k-mesh, spin-polarised) on 16 vCPUs, summing to 61 min.", "r²SCAN single point, 2 runs (32 atoms): 15 s (16 k-points) and 26 s (32 k-points) on 4 vCPUs (AMD EPYC).", "Together these used 24 vCPU-hours.", "Its runs, timed or not, include those on the perfect crystal, but not any shared ones behind its element's energy."]}}